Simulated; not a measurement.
{"formula": "InIrO4", "space_group": "P2_1/c", "property": "plasma frequency and Fermi velocity", "method": {"name": "r²SCAN", "program": "The DFT code and BoltzTraP2 26.3.1", "known_error": "In our tests on 28 metals, its plasma frequencies missed the measured ones by 13% in the median and were mostly too high, most of all in the magnets Fe and FeSn, at 1.7 and 2.6 times the measured."}, "notes": ["BoltzTraP2 interpolated the bands from 545 irreducible k-points. The sums over the Fermi surface are at 300 K, without spin–orbit coupling. The plasma frequency is Drude's, unscreened. All electrons are taken to have one mean free path λ, which isn't calculated. Correlations that make electrons heavier are left out.", "These are the figures of the magnetic order that is given, and can change much with that order.", "The remaining notes are on the crystal's structure and ground state.", "Without a U, r²SCAN can turn an insulating oxide or halide with moments into a metal.", "The magnetic orders were compared without spin–orbit coupling, which is strong on Ir, and can change which is lowest.", "r²SCAN can give a metal moments that are too large, or that the real one lacks, and can choose the wrong order."], "caution": "Some of these results are doubtful; see the notes after them.", "values": {"plasma_frequency_eV": 1.14, "rms_fermi_velocity_1e5_m_per_s": 1.92, "resistivity_times_mean_free_path_1e-16_ohm_m2": 78.2, "lowest_plasma_frequency_eV": 0.75, "highest_plasma_frequency_eV": 1.45, "resistivity_times_mean_free_path_along_best_axis_1e-16_ohm_m2": 53.9, "resistivity_times_mean_free_path_along_worst_axis_1e-16_ohm_m2": 154}, "structure": {"cell": {"a": 5.741, "b": 4.683, "c": 5.545, "beta": 108.92}, "sites": [["In", "2a", 0, 0, 0], ["Ir", "2d", 0.5, 0, 0.5], ["O", "4e", 0.1693, 0.1601, 0.3713], ["O", "4e", 0.3709, 0.7104, 0.6739]], "relaxed_in": "r²SCAN", "starting_structure": "a calculated one from the Open Quantum Materials Database"}, "ground_state": {"method": "r²SCAN", "program": "dft", "energy_above_hull_meV_per_atom": 24, "magnetic_order": "antiferromagnetic"}, "notes_on_the_results": {"notes": ["The plasma frequency is 1.45 eV along b, 1.11 along c and 0.75 normal to the bc plane, with a root mean square of 1.14.", "The resistivity times λ is 53.9 × 10⁻¹⁶ Ω m² along b, 75.1 along c and 154 normal to the bc plane, with a harmonic mean of 78.2.", "In this method it has few carriers, whose number rests on a slight overlap of the bands, so these figures are only rough.", "The remaining notes are on the crystal's structure and ground state.", "By the formula's charges, its Ir has four 5d electrons, and in an octahedron spin–orbit coupling usually leaves such an ion with no moment (J = 0). So the real crystal may well have no moments on Ir, and no order of them. In our tests K₂OsBr₆ and Ba₂YIrO₆ kept their moments even with the coupling, though both are really non-magnetic (Warzanowski et al., doi:10.1103/PhysRevB.108.125120, 2023; and Hammerath et al., arXiv:1707.06027, 2017)."]}, "run_times": {"this_property": ["r²SCAN single point with band energies, 5 runs (24 atoms, 324 k-points, spin-polarised): from 41 s (bands at 78 k-points) to 64 s (bands at 320 k-points) on 16 vCPUs (AMD EPYC), summing to 4.5 min.", "BoltzTraP2, band interpolation and Boltzmann transport, 3 runs (24 atoms, 12 bands): from 5 s (78 irreducible k-points) to 6 s (545 irreducible k-points) on 4 vCPUs (Intel Xeon), summing to 16 s.", "Together these used 73 vCPU-minutes."]}}